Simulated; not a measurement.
{"formula": "CaNiPuS3", "space_group": "Cmcm", "property": "band gap", "method": {"name": "HSE06, without phonons or spin–orbit coupling", "program": "dft", "known_error": "We have no test on such magnets, and in our tests on four magnetic dioxides of actinides HSE06 missed the measured gap by 0.3 eV on average."}, "notes": ["The least direct gap is taken within one spin.", "HSE06 can open a false gap in a magnetic chalcogenide, pnictide or intermetallic compound of V, Cr, Fe, Co or Ni that is really a metal, or make a real gap far too wide: in one of our tests three times the measured one.", "HSE06 with spin–orbit coupling isn't set up here for magnets.", "Spin–orbit coupling, which is left out, splits a partly filled f shell, and may change this gap markedly.", "Coordinates of k are in the reciprocal axes of the conventional cell.", "The remaining notes are on the crystal's structure and ground state.", "A partly filled 5f shell has several states in r²SCAN, and a calculation can end in one that is up to 0.1 eV per atom above the lowest, with another gap and another ranking of the magnetic orders. In our tests, r²SCAN's volumes for metals with moments on plutonium ran from 6% too small to 10% too large.", "The ground state's moments on plutonium are the spins alone, without the orbital moments that spin–orbit coupling brings. The real moments on plutonium, and their order, may be quite different, and in many such metals they vanish.", "DFT can miss strong correlation in the 5f bands of plutonium, so the real states at the Fermi level may be quite different.", "Without a U, r²SCAN can turn an insulating sulfide or selenide with moments into a metal, as r²SCAN did GaV₄S₈ in our tests, though most such metals had no gap in HSE06 either.", "r²SCAN can give a metal moments that are too large, or that the real one lacks, and can choose the wrong order."], "caution": "Some of these results are doubtful; see the notes after them.", "values": {"band_gap_eV": 1.15, "gap_type": "indirect", "valence_top_at": "zone-boundary point k = (0.5, 0.5, 0)", "conduction_bottom_at": "zone-boundary point k = (0, 1, 0)", "least_direct_gap_eV": 1.26, "least_direct_gap_at": "zone-boundary point k = (0.5, 0.5, 0)", "band_gap_with_spin_orbit_eV": null}, "structure": {"cell": {"a": 3.81, "b": 12.565, "c": 10.227}, "sites": [["Ca", "4c", 0, 0.2507, 0.25], ["Ni", "4c", 0, 0.5224, 0.25], ["Pu", "4a", 0, 0, 0], ["S", "4c", 0, 0.9197, 0.25], ["S", "8f", 0, 0.3581, 0.5829]], "relaxed_in": "r²SCAN", "starting_structure": "a calculated one from the Alexandria database"}, "ground_state": {"method": "r²SCAN", "program": "dft", "energy_above_hull_meV_per_atom": 65, "band_gap_eV": 0.0, "band_gap_with_spin_orbit_eV": 0.0, "magnetic_order": "ferrimagnetic", "kind_of_order_is_decided_in_this_method": false}, "notes_on_the_results": {"notes": ["Both edges belong to the majority spin.", "HSE06's state is the lower of two that were found with the d or f orbitals filled differently, by 11 meV per atom.", "The structure was relaxed as a metal's, since r²SCAN leaves it no gap.", "The remaining notes are on the crystal's structure and ground state.", "The magnetic order is undecided, since the lowest states are too close to rank with confidence.", "Spin–orbit coupling takes the ground state's density of states at the Fermi level from 0.57 to 0.69 per eV per atom."]}, "run_times": {"this_property": ["HSE06 single point with band energies (12 atoms, 96 k-points, bands at 12 k-points, spin-polarised): 34 min on 16 vCPUs (Intel Xeon).", "HSE06 single point with band energies (12 atoms, 96 k-points, bands at 12 k-points, spin-polarised): 19 min on 32 vCPUs (Intel Xeon).", "PBEsol+U single point, 2 runs (12 atoms, 12 k-points, spin-polarised): 21 to 30 s each on 4 vCPUs (Intel Xeon).", "PBEsol+U search for the lowest filling of the orbitals (12 atoms, 12 k-points, spin-polarised, light settings): 7.7 min on 4 vCPUs (Intel Xeon).", "Together these used 20 vCPU-hours."]}}